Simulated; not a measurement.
{"subject": "InAs with Si on 1.56% of the As sites (2.8×10²⁰ cm⁻³)", "series": ["Dopants on 1.56% of the As sites of InAs (2.8×10²⁰ cm⁻³)", "Si on As in InAs"], "host": {"name": "InAs", "space_group": "F-43m", "conventional_vectors_ang": {"a": [6.082, 0.0, 0.0], "b": [0.0, 6.082, 0.0], "c": [0.0, 0.0, 6.082]}, "about": "Its lattice was relaxed beforehand in our DFT code, with r²SCAN+rVV10.", "conduction_edge_at": "Γ", "valence_edge_at": "Γ"}, "cell": {"about": "One neutral dopant in a periodic cell with the undoped lattice, so the dopants form an ordered array, all of them substitutional, with no pairs, clusters or compensating defects. It doesn't show whether so much can be dissolved, or how much of it would be active in a real sample. In particular, one neutral dopant can't form a negative DX centre by taking another's electron.", "formula": "In64As63Si", "nearest_dopants_apart_ang": 17.2, "vectors_ang": [[0.0, 12.165, 12.165], [12.165, 0.0, 12.165], [12.165, 12.165, 0.0]]}, "structure": {"method": "r²SCAN in VASP 6.6.1 (our patched build), on a k-mesh of 3×3×3, through Γ, with our own optimiser. PBEsol first relaxed 6 starts with no symmetry in a cell of 64 atoms: the dopant on its site, with its neighbours moved out or in, with a bond broken in either of two ways, and shaken. r²SCAN then relaxed the lowest few there, each with the symmetry that it nearly had, and the best once more with no symmetry and a bond stretched. The lowest, and up to three others that might be lower at this concentration, were then relaxed in this cell. A form with less symmetry is taken only if it's lower by about 0.03 eV. In r²SCAN, a dopant whose valence differs from the replaced atom's began with a moment, and unless one is given lost it, or was lower without it. A hybrid's own relaxation, which wasn't run, might trap a carrier that this leaves free.", "site": "As site, beside 4 In", "point_group": "-43m", "keeps_the_site's_symmetry": true, "dopant's_move_ang": 0.0, "bonds_ang": ["In 2.552", "In 2.552", "In 2.552", "In 2.552"], "the_replaced_atom's_bonds_ang": ["In 2.634", "In 2.634", "In 2.634", "In 2.634"], "atoms_near_the_dopant_ang": ["Si 0.000 0.000 0.000", "In -1.474 1.474 1.474", "In 1.474 -1.474 1.474", "In 1.474 1.474 -1.474", "In -1.474 -1.474 -1.474"]}, "lattice_strain": {"method": "r²SCAN in VASP 6.6.1 (our patched build): the doped cell's stress, less the undoped cell's and corrected for the plane waves' cutoff and the forces left on its atoms, over the host's stiffness. This is the strain that would free the cell, to first order, averaged over the dopant's orientations. It includes the free carriers' own effect. The bands below are at the undoped lattice, and the gap's further change is the undoped host's under this strain, in r²SCAN.", "known_error": "Against measured lattices, for 17 dopants in Si, Ge, diamond, GaAs, GaSb and two oxides, the median error in the strain over the dopants' density was 0.25 Å³, or 9%, with every sign right, which passed our check. In those oxides, Nb's in SrTiO₃ was 1% too large, and Sn's in In₂O₃ 37% too small. It has no layered host.", "mean_linear_strain_percent": -0.017, "linear_strain_over_the_dopants'_density_ang3": -0.61, "gap's_further_change_eV": 0.003}, "bands": {"method": "Each method is a self-consistent run in VASP 6.6.1 (our patched build) on the structure above, with a Gaussian smearing of 0.08 eV and no spin–orbit coupling. Our own script unfolds its orbitals by projecting them on the host's Bloch states. A doped cell's band edge is where most of the weight of the host's edge state has gone, so the dopant's own states may lie in the gap beyond it. Where the dopant splits degenerate states, an edge or valley is the mean of those that fold onto one k-point of the cell. Changes are from the same cell with no dopant, and an edge's own shift is against the mean potential at the cores of the host's atoms beyond the dopant's neighbours. A share on an atom is that of the weight within all the atoms' spheres. Carriers count as free where over half of their orbital (or 35%, if that gives a whole number of them) lies on the host's few states nearest the edge, or nearly all on its nearest dozen, and the edge itself holds some. Two filled orbitals that share one such state evenly count as one. The plane waves reach 330 eV, with the PAW files As_GW, In_d_GW and Si_GW. The undoped host's Fermi surface for that many carriers comes from fine k-meshes of its primitive cell, in the same method, at 0 K, and gives the rigid bands' values. The unfolded band's shift and slope at 4 pairs of k-points then give the values with the dopant, and those with the same carriers in a uniform background in its place. Those points lie away from the array's Bragg planes, on HSE06's surface for the nearest of 0.5, 1, 2 or 3 carriers in the cell. An ordered array also slows an orbital just by mixing in the host's states that it folds nearby, as a random alloy wouldn't. So the slope is divided by that which the same mixture of up to 14 of the nearest would have in the rigid bands. The Fermi level and the edges keep the array's repulsion between those states, except among nearly level ones, whose mean is taken. The optical mass is ne²/ε₀ωp², with ωp unscreened, so a measured plasma edge lies lower by about √ε∞. It has no enhancement by phonons. None of these functionals has the carriers' dynamical screening, which narrows a real doped crystal's gap, and only the hybrid has part of their exchange. The absorption edge is the lowest vertical transition that the carriers don't block, whether or not it's allowed, with no excitons or band tails. The band that holds no carriers is taken to shift as its edge does. The array folds host states near the valence edge onto each other, and the dopant's self-consistent potential mixes them. The scattering potential is the root-mean-square matrix element between those that first become nearly level, about 0.17 eV from the edge and 0.45 Å⁻¹ apart, times the cell's volume. Where a second band is nearly level at the same wavevector, the mean includes the element with it too, which may be zero by symmetry. In the Born approximation the rate of scattering between them goes as its square. It isn't a mobility, and says nothing of scattering between other states. It's left out where the dopant mixes them strongly with further levels.", "known_error": "The masses missed our check against measured plasma energies: for 10 pairs of host and dopant, HSE06's median error was 32%, and the meta-GGAs' 19 to 34%. In HSE06, Mo in In₂O₃ got no mass, and counts as a miss. P in Ge was within 1%, Sn in In₂O₃ about 10% too light, C in GaAs 45% too heavy, and Nb in SrTiO₃ 65% too light. Two labs' masses for Al in ZnO themselves differ by a factor of 1.8. The rise of the absorption edge, or of the Fermi level over the valence edge, missed our check: for 10 donors in oxides and GaN, HSE06's was always above the measured one, by a median of 0.24 eV, or 82%, and the meta-GGAs' by 0.23 to 0.29 eV. It had the right order in 39 of the 41 pairs of one lab's samples that differ by over 0.05 eV. The gap's narrowing by carriers missed our check: for Si in β-Ga₂O₃ and Zn in GaAs, HSE06 gave only about 12% of that inferred from measurements, and the meta-GGAs about 5%. In our tests on F in ZnO and Al in Si, a cutoff of 620 eV with finer grids moved the meta-GGAs' change of gap, Fermi level and mass by at most 1%. For Al in 54 atoms of Si, a finer k-mesh moved HSE06's by 3%, 1% and under 1%. The array's shape matters. For 147 dopants in two shapes of cell, scaled to one concentration, r²SCAN's change of gap differed by a median of 0.012 eV (28% of it), and for one in ten by over 0.04 eV, or more than its own size. Between two shapes of cell, for 120 donors and acceptors in r²SCAN, the dopant's effect on the Fermi level differed by a median of 0.006 eV (2% of its depth), and for one in ten by over 0.04 eV (9%). Its effect on the mass differed by under 4% of the mass for nine in ten. ", "r²SCAN, a meta-GGA": {"k_mesh": "3×3×3, through Γ", "spin": "It was run without spin.", "outcome": "Each dopant gives 1 free hole to the host's valence band, or 2.8×10²⁰ cm⁻³.", "gap_change_eV": -0.01, "conduction_edge": {"shift_eV": 0.049, "weight_kept_percent": 99, "on_the_dopant_percent": 0.6}, "valence_edge": {"shift_eV": 0.059, "weight_kept_percent": 94, "on_the_dopant_percent": 2.9}, "free_holes": {"with_the_dopant": {"fermi_level_below_the_valence_edge_eV": 0.112, "fermi_level_below_the_conduction_edge_eV": 0.23, "absorption_edge's_rise_eV": 0.212, "optical_mass_in_electron_masses": 0.47, "unscreened_plasma_energy_eV": 0.903}, "undoped_in_a_uniform_background": {"gap_change_eV": 0.005, "fermi_level_below_the_valence_edge_eV": 0.115, "absorption_edge's_rise_eV": 0.23, "optical_mass_in_electron_masses": 0.457, "unscreened_plasma_energy_eV": 0.916}, "undoped_with_rigid_bands": {"fermi_level_below_the_valence_edge_eV": 0.115, "absorption_edge's_rise_eV": 0.225, "optical_mass_in_electron_masses": 0.455, "unscreened_plasma_energy_eV": 0.917, "states_at_the_fermi_level_per_eV_cm3": 3.7e+21}, "rigid_bands'_change_with_spin_orbit_coupling": {"fermi_level's_depth_eV": 0.083, "optical_mass_percent": 22}}, "band_at_the_fermi_surface": {"slope_over_the_undoped_band's": 0.97, "at_each_pair_of_k_points": [0.97, 0.97, 0.97, 0.97], "with_only_the_seven_nearest_put_down_to_the_array": 0.96, "with_the_array's_own_slowing": 0.92, "weight_kept_percent": 91, "on_the_dopant_percent": 3.3, "mostly_in_its_shell": "p", "on_the_replaced_atom_when_undoped_percent": 1.2}, "scattering_potential_for_holes_eV_ang3": 68.0}, "TASK, a meta-GGA made for band gaps": {"k_mesh": "3×3×3, through Γ", "spin": "It was run without spin.", "outcome": "Each dopant gives 1 free hole to the host's valence band, or 2.8×10²⁰ cm⁻³.", "gap_change_eV": -0.013, "conduction_edge": {"shift_eV": 0.052, "weight_kept_percent": 99, "on_the_dopant_percent": 0.6}, "valence_edge": {"shift_eV": 0.065, "weight_kept_percent": 94, "on_the_dopant_percent": 3.0}, "free_holes": {"with_the_dopant": {"fermi_level_below_the_valence_edge_eV": 0.115, "fermi_level_below_the_conduction_edge_eV": 0.757, "absorption_edge's_rise_eV": 0.207, "optical_mass_in_electron_masses": 0.455, "unscreened_plasma_energy_eV": 0.917}, "undoped_in_a_uniform_background": {"gap_change_eV": 0.006, "fermi_level_below_the_valence_edge_eV": 0.119, "absorption_edge's_rise_eV": 0.229, "optical_mass_in_electron_masses": 0.441, "unscreened_plasma_energy_eV": 0.932}, "undoped_with_rigid_bands": {"fermi_level_below_the_valence_edge_eV": 0.119, "absorption_edge's_rise_eV": 0.224, "optical_mass_in_electron_masses": 0.44, "unscreened_plasma_energy_eV": 0.933, "states_at_the_fermi_level_per_eV_cm3": 3.6e+21}}, "band_at_the_fermi_surface": {"slope_over_the_undoped_band's": 0.97, "at_each_pair_of_k_points": [0.97, 0.97, 0.97, 0.97], "with_only_the_seven_nearest_put_down_to_the_array": 0.95, "with_the_array's_own_slowing": 0.91, "weight_kept_percent": 90, "on_the_dopant_percent": 3.5, "mostly_in_its_shell": "p", "on_the_replaced_atom_when_undoped_percent": 1.2}, "scattering_potential_for_holes_eV_ang3": 67.0}, "LAK, a meta-GGA made for gaps and bonding": {"k_mesh": "3×3×3, through Γ", "spin": "It was run without spin.", "outcome": "Each dopant gives 1 free hole to the host's valence band, or 2.8×10²⁰ cm⁻³.", "gap_change_eV": -0.017, "conduction_edge": {"shift_eV": 0.046, "weight_kept_percent": 99, "on_the_dopant_percent": 0.5}, "valence_edge": {"shift_eV": 0.063, "weight_kept_percent": 93, "on_the_dopant_percent": 3.3}, "free_holes": {"with_the_dopant": {"fermi_level_below_the_valence_edge_eV": 0.107, "fermi_level_below_the_conduction_edge_eV": 0.679, "absorption_edge's_rise_eV": 0.189, "optical_mass_in_electron_masses": 0.489, "unscreened_plasma_energy_eV": 0.885}, "undoped_in_a_uniform_background": {"gap_change_eV": 0.002, "fermi_level_below_the_valence_edge_eV": 0.111, "absorption_edge's_rise_eV": 0.213, "optical_mass_in_electron_masses": 0.471, "unscreened_plasma_energy_eV": 0.901}, "undoped_with_rigid_bands": {"fermi_level_below_the_valence_edge_eV": 0.111, "absorption_edge's_rise_eV": 0.211, "optical_mass_in_electron_masses": 0.47, "unscreened_plasma_energy_eV": 0.902, "states_at_the_fermi_level_per_eV_cm3": 3.8e+21}}, "band_at_the_fermi_surface": {"slope_over_the_undoped_band's": 0.96, "at_each_pair_of_k_points": [0.96, 0.96, 0.96, 0.96], "with_only_the_seven_nearest_put_down_to_the_array": 0.95, "with_the_array's_own_slowing": 0.9, "weight_kept_percent": 89, "on_the_dopant_percent": 3.8, "mostly_in_its_shell": "p", "on_the_replaced_atom_when_undoped_percent": 1.1}, "scattering_potential_for_holes_eV_ang3": 65.0}, "no_result": {"HSE06": "It wasn't run in this cell."}}, "run_times": ["PBEsol relaxation of a doped cell in VASP, 6 runs (64 atoms): 177 to 546 s each on 8 vCPUs (AMD EPYC, Intel Xeon).", "r²SCAN relaxation of a doped cell in VASP, 3 runs (64 to 128 atoms): 839 to 6,064 s each on 32 vCPUs (AMD EPYC).", "r²SCAN bands of the doped cell in VASP (128 atoms): 4,302 s on 32 vCPUs (AMD EPYC).", "r²SCAN bands of the undoped cell in VASP (128 atoms): 4,623 s on 32 vCPUs (AMD EPYC).", "r²SCAN bands of the undoped cell with carriers in a uniform background in VASP (128 atoms): 4,139 s on 32 vCPUs (AMD EPYC).", "TASK bands of the doped cell in VASP (128 atoms): 3,248 s on 32 vCPUs (AMD EPYC).", "TASK bands of the undoped cell in VASP (128 atoms): 3,340 s on 32 vCPUs (AMD EPYC).", "TASK bands of the undoped cell with carriers in a uniform background in VASP (128 atoms): 4,563 s on 32 vCPUs (AMD EPYC).", "LAK bands of the doped cell in VASP (128 atoms): 9,093 s on 32 vCPUs (AMD EPYC).", "LAK bands of the undoped cell in VASP (128 atoms): 2,325 s on 32 vCPUs (AMD EPYC).", "LAK bands of the undoped cell with carriers in a uniform background in VASP (128 atoms): 3,383 s on 32 vCPUs (AMD EPYC).", "r²SCAN stress of the doped cell in VASP (128 atoms): 3,198 s on 32 vCPUs (AMD EPYC).", "r²SCAN stress of the undoped cell in VASP (128 atoms): 3,291 s on 32 vCPUs (AMD EPYC)."]}